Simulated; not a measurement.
{"formula": "C16H10AgClN4O6", "space_group": "P-1", "property": "band gap under pressure", "method": {"name": "r²SCAN+rVV10, from cells of slightly less and more volume with the shape and atoms relaxed, at 0 K", "program": "dft", "known_error": "In our tests of r²SCAN on nine mostly stiff crystals without moments, the gap's dE/d ln V was on average 1.0 eV from the measured one and its dE/dP 7 meV per GPa, though a soft crystal's error per GPa can be many times that."}, "notes": ["Its molecules, chains or layers are only weakly bound to one another, so the modulus, and any slope per GPa, is rough.", "The remaining notes are on the crystal's structure and ground state.", "r²SCAN+rVV10 puts Cu's and Ag's filled d levels too high, so such a compound's gap is typically 0.6 to 1.1 eV too narrow, and can close."], "structure": {"cell": {"a": 9.059, "b": 9.568, "c": 10.36, "alpha": 69.84, "beta": 78.67, "gamma": 84.4}, "sites": [["Ag", "2i", 0.1238, 0.3605, 0.0768], ["C", "2i", 0.0427, 0.7663, 0.2691], ["C", "2i", 0.046, 0.6854, 0.5165], ["C", "2i", 0.0631, 0.205, 0.468], ["C", "2i", 0.0653, 0.1228, 0.7147], ["C", "2i", 0.0987, 0.6715, 0.3846], ["C", "2i", 0.1056, 0.5857, 0.6364], ["C", "2i", 0.1182, 0.1086, 0.5833], ["C", "2i", 0.1212, 0.0212, 0.8326], ["C", "2i", 0.2553, 0.4183, 0.7423], ["C", "2i", 0.2858, 0.0263, 0.189], ["C", "2i", 0.3775, 0.3089, 0.7569], ["C", "2i", 0.3954, 0.908, 0.2116], ["C", "2i", 0.4315, 0.2507, 0.6494], ["C", "2i", 0.4439, 0.8441, 0.1066], ["C", "2i", 0.4419, 0.2635, 0.8774], ["C", "2i", 0.4555, 0.8587, 0.3349], ["O", "2i", 0.2247, 0.495, 0.614], ["O", "2i", 0.2651, 0.5532, 0.0968], ["O", "2i", 0.3334, 0.7548, 0.6728], ["O", "2i", 0.4187, 0.1587, 0.3782], ["O", "2i", 0.4601, 0.4174, 0.2902], ["O", "2i", 0.4652, 0.7288, 0.8567], ["N", "2i", 0.0643, 0.5654, 0.7693], ["N", "2i", 0.1607, 0.4568, 0.8378], ["N", "2i", 0.1673, 0.9373, 0.9274], ["N", "2i", 0.1986, 0.1244, 0.1659], ["H", "2i", 0.0848, 0.757, 0.1669], ["H", "2i", 0.1042, 0.1944, 0.3663], ["H", "2i", 0.1842, 0.5875, 0.3719], ["H", "2i", 0.2021, 0.0226, 0.5732], ["H", "2i", 0.3202, 0.617, 0.0092], ["H", "2i", 0.3405, 0.5102, 0.1561], ["H", "2i", 0.3838, 0.2888, 0.5548], ["H", "2i", 0.3907, 0.8781, 0.0153], ["H", "2i", 0.4053, 0.3148, 0.957], ["H", "2i", 0.4164, 0.9071, 0.4159], ["Cl", "2i", 0.4792, 0.7283, 0.7146]], "relaxed_in": "r²SCAN+rVV10", "starting_structure": "a measured one from the Crystallography Open Database"}, "values": {"gap_slope_with_pressure_meV_per_GPa": -109, "gap_slope_with_log_volume_eV": 1.79, "least_direct_gap_slope_with_log_volume_eV": 1.78, "hydrostatic_bulk_modulus_GPa": 16.3}, "ground_state": {"method": "r²SCAN+rVV10", "program": "dft", "energy_above_hull_meV_per_atom": 505, "band_gap_eV": 2.52, "magnetic_order": "none"}, "notes_on_the_results": {"notes": ["With 2% less and more volume (steps of 0.02 in ln V), and the shape and atoms relaxed, the pressure changes by +0.35 and −0.30 GPa, which is a bulk modulus of 16.3 GPa. Each 1% of volume changes a by 0.48%, b by 0.43% and c by 0.20%, and the angles too.", "The r²SCAN+rVV10 gap changes by −37 meV when squeezed and by +34 meV when stretched, so dE/d ln V is 1.79 eV and dE/dP is −109.5 meV per GPa.", "The gap stays direct, so the least direct gap has nearly the same slope.", "The remaining notes are on the crystal's structure and ground state.", "Its volume ends 7% smaller than in the measured structure from which it began. The calculation leaves out thermal and zero-point expansion."]}, "run_times": {"this_property": ["r²SCAN+rVV10 relaxation in a fixed cell, 11 runs (76 atoms, 48 k-points): from 47 s (2 steps) to 3.4 min (9 steps) on 16 vCPUs, summing to 20 min.", "r²SCAN+rVV10 single point with band energies, 3 runs (76 atoms): from 20 s (12 k-points, bands at 29 k-points) to 41 s (18 k-points, bands at 65 k-points) on 16 vCPUs (AMD EPYC), summing to 1.7 min.", "Together these used 5.8 vCPU-hours."]}}